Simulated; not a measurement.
{"formula": "C6H12F6O8S4Sr", "space_group": "C2/c", "property": "effective masses", "method": {"name": "r²SCAN+rVV10 without spin–orbit coupling or phonons, as the bare bands' conductivity masses, averaged over each edge's carriers at 300 K", "program": "The DFT code and BoltzTraP2 26.3.1"}, "notes": ["A carrier's mass is the harmonic mean over directions.", "The distance to the next band is the least at one k-point, among the states within 0.1 eV of the edge.", "A density-of-states mass gives the effective density of states at 300 K, and can lie under the conductivity mass where a band isn't parabolic.", "Values are capped at 50 mₑ. A heavier mass is only rough, and the interpolation's noise can make it far too light.", "Coordinates of k are in the reciprocal axes of the conventional cell.", "The remaining notes are on the crystal's structure and ground state.", "The gap in r²SCAN+rVV10 is typically 20 to 30% too narrow, by our tests."], "caution": "Some of these results are doubtful; see the notes after them.", "structure": {"cell": {"a": 19.168, "b": 11.027, "c": 8.392, "beta": 112.03}, "sites": [["Sr", "4e", 0, 0.0114, 0.25], ["H", "8f", 0.092, 0.3111, 0.6635], ["H", "8f", 0.1077, 0.2889, 0.4676], ["H", "8f", 0.1816, 0.1163, 0.4138], ["H", "8f", 0.1843, 0.3338, 0.6628], ["H", "8f", 0.2243, 0.0026, 0.0664], ["H", "8f", 0.2379, 0.3521, 0.3957], ["C", "8f", 0.1036, 0.388, 0.0491], ["C", "8f", 0.1321, 0.2825, 0.6075], ["C", "8f", 0.2111, 0.0937, 0.549], ["O", "8f", 0.063, 0.1999, 0.1807], ["O", "8f", 0.073, 0.1781, 0.8995], ["O", "8f", 0.0795, 0.059, 0.5741], ["O", "8f", 0.187, 0.1956, 0.1605], ["S", "8f", 0.1075, 0.2213, 0.0756], ["S", "8f", 0.1534, 0.1274, 0.6678], ["F", "8f", 0.0385, 0.4229, 0.9293], ["F", "8f", 0.1113, 0.4422, 0.1975], ["F", "8f", 0.1595, 0.4259, 1.0025]], "relaxed_in": "r²SCAN+rVV10", "starting_structure": "a measured one from the Crystallography Open Database"}, "values": {"electron_mass_mₑ": 23, "electron_masses_by_direction_mₑ": {"at 7° from c": 14, "at 7° from the normal to the bc plane": 22, "along b": "over 50"}, "electron_density_of_states_mass_mₑ": 9.3, "effective_density_of_conduction_states_at_300_K_per_cm3": 7.2e+20, "conduction_bottom_at": "zone-boundary point k = (1, 0, 0)", "distance_to_the_next_conduction_band_eV": 0.0, "hole_mass_mₑ": 38, "hole_masses_by_direction_mₑ": {"at 2° from c": 18, "at 2° from the normal to the bc plane": "over 50", "along b": "over 50"}, "hole_density_of_states_mass_mₑ": 14, "effective_density_of_valence_states_at_300_K_per_cm3": 1.4e+21, "valence_top_at": "zone-boundary point k = (1, 0, 0)", "distance_to_the_next_valence_band_eV": 0.0}, "ground_state": {"method": "r²SCAN+rVV10", "program": "dft", "energy_above_hull_meV_per_atom": 265, "magnetic_order": "none"}, "notes_on_the_results": {"notes": ["Electrons, whose edge lies at the zone-boundary point k = (1, 0, 0): 14.3 mₑ at 7° from c, 22.2 at 7° from the normal to the bc plane and 56 along b, with a harmonic mean of 22.6. Their density-of-states mass, with all bands and valleys, is 9.33 mₑ. At the edge's own wavevector, the next band lies 0.09 eV higher. Among the states within 0.1 eV of the edge, that vertical distance falls to zero.", "Holes, whose edge lies at the zone-boundary point k = (1, 0, 0): 18.3 mₑ at 2° from c, 59 at 2° from the normal to the bc plane and 140 along b, with a harmonic mean of 38.1. Their density-of-states mass, with all bands and valleys, is 14.4 mₑ. At the edge's own wavevector, the next band lies 0.10 eV lower. Among the states within 0.1 eV of the edge, that vertical distance falls to zero.", "A check of the slopes at some points suggests that the interpolation makes the holes about 10% too heavy.", "The remaining notes are on the crystal's structure and ground state.", "The crystal's relaxation moved far from the starting structure.", "Its volume ends 8% smaller than in the measured structure from which it began. The calculation leaves out thermal and zero-point expansion."], "on_the_method": {"known_error": "We have no test on bands as narrow as its electrons' and holes', whose masses depend strongly on the functional, and whose real carriers often hop as small polarons."}}, "run_times": {"this_property": ["r²SCAN+rVV10 single point with band energies, 6 runs (74 atoms, 12 k-points): from 12 s (bands at 1 k-point) to 2.1 min (bands at 320 k-points) on 16 vCPUs (AMD EPYC), summing to 6.2 min.", "BoltzTraP2, band interpolation and Boltzmann transport (74 atoms, 10 bands, 142 irreducible k-points): 3 s on 4 vCPUs (Intel Xeon).", "Together these used 1.7 vCPU-hours."]}}